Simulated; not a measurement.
{"formula": "Y3ONS2", "space_group": "C2/m", "property": "infrared spectrum", "method": {"name": "r²SCAN, from the harmonic vibrations at Γ and the Born charges", "program": "dft", "known_error": "In our tests of r²SCAN on 200 measured infrared and Raman lines of 41 crystals, half of the frequencies were within 1.6% and nine in ten within 7%, soft ones worst, but no intensity was compared with a measurement."}, "notes": ["By symmetry, the optical modes are 14Ag + 7Bg, seen in Raman spectra alone; and 6Au + 12Bu, seen in infrared spectra alone.", "Only a few kinds of bond are examined in naming a mode's motion, so it may also stretch others.", "The lines are at their harmonic, transverse frequencies. Stability away from Γ wasn't calculated. Intensities are areas, averaged over directions and for a mole of the formula as it's written. A relative one has the largest as 100, and is null where symmetry forbids the line. Brackets give the direction of the field that is absorbed. Only the main shares of the kinetic energy are given.", "The remaining notes are on the crystal's structure and ground state.", "The gap in r²SCAN is typically 20 to 30% too narrow, by our tests."], "values": {"infrared_active_lines": 18, "strongest_line_cm-1": 383, "its_intensity_km_per_mol": 1357, "total_intensity_km_per_mol": 6315, "highest_polar_longitudinal_frequency_cm-1": 691, "lines": [{"frequency_cm-1": 85, "symmetry": "Ag", "relative_intensity": null, "raman_active": true, "kinetic_energy": "Y 81%"}, {"frequency_cm-1": 92, "symmetry": "Bg", "relative_intensity": null, "raman_active": true, "kinetic_energy": "Y 86%"}, {"frequency_cm-1": 107, "symmetry": "Bg", "relative_intensity": null, "raman_active": true, "kinetic_energy": "Y 80%, S 18%"}, {"frequency_cm-1": 112, "symmetry": "Bu (⊥ b)", "relative_intensity": 8, "raman_active": false, "kinetic_energy": "S 83%, Y 15%"}, {"frequency_cm-1": 113, "symmetry": "Ag", "relative_intensity": null, "raman_active": true, "kinetic_energy": "Y 86%"}, {"frequency_cm-1": 117, "symmetry": "Au (∥ b)", "relative_intensity": 1, "raman_active": false, "kinetic_energy": "Y 87%"}, {"frequency_cm-1": 123, "symmetry": "Ag", "relative_intensity": null, "raman_active": true, "kinetic_energy": "Y 81%"}, {"frequency_cm-1": 147, "symmetry": "Bu (⊥ b)", "relative_intensity": 1, "raman_active": false, "kinetic_energy": "Y 87%"}, {"frequency_cm-1": 153, "symmetry": "Bg", "relative_intensity": null, "raman_active": true, "kinetic_energy": "Y 95%"}, {"frequency_cm-1": 160, "symmetry": "Au (∥ b)", "relative_intensity": 0, "raman_active": false, "kinetic_energy": "Y 94%"}, {"frequency_cm-1": 161, "symmetry": "Ag", "relative_intensity": null, "raman_active": true, "kinetic_energy": "S 50%, Y 48%"}, {"frequency_cm-1": 177, "symmetry": "Bu (⊥ b)", "relative_intensity": 6, "raman_active": false, "kinetic_energy": "Y 85%"}, {"frequency_cm-1": 181, "symmetry": "Ag", "relative_intensity": null, "raman_active": true, "kinetic_energy": "Y 53%, S 46%"}, {"frequency_cm-1": 194, "symmetry": "Bu (⊥ b)", "relative_intensity": 3, "raman_active": false, "kinetic_energy": "Y 79%, S 18%"}, {"frequency_cm-1": 223, "symmetry": "Au (∥ b)", "relative_intensity": 33, "raman_active": false, "kinetic_energy": "S 78%, Y 22%"}, {"frequency_cm-1": 226, "symmetry": "Bg", "relative_intensity": null, "raman_active": true, "kinetic_energy": "S 92%"}, {"frequency_cm-1": 226, "symmetry": "Bu (⊥ b)", "relative_intensity": 12, "raman_active": false, "kinetic_energy": "S 72%, Y 28%"}, {"frequency_cm-1": 231, "symmetry": "Au (∥ b)", "relative_intensity": 20, "raman_active": false, "kinetic_energy": "S 88%"}, {"frequency_cm-1": 233, "symmetry": "Ag", "relative_intensity": null, "raman_active": true, "kinetic_energy": "Y 85%"}, {"frequency_cm-1": 238, "symmetry": "Bg", "relative_intensity": null, "raman_active": true, "kinetic_energy": "S 82%, Y 17%"}, {"frequency_cm-1": 245, "symmetry": "Ag", "relative_intensity": null, "raman_active": true, "kinetic_energy": "S 81%, Y 17%"}, {"frequency_cm-1": 247, "symmetry": "Bu (⊥ b)", "relative_intensity": 6, "raman_active": false, "kinetic_energy": "Y 73%, S 25%"}, {"frequency_cm-1": 249, "symmetry": "Ag", "relative_intensity": null, "raman_active": true, "kinetic_energy": "Y 90%"}, {"frequency_cm-1": 261, "symmetry": "Bu (⊥ b)", "relative_intensity": 66, "raman_active": false, "kinetic_energy": "S 65%, Y 29%"}, {"frequency_cm-1": 263, "symmetry": "Ag", "relative_intensity": null, "raman_active": true, "kinetic_energy": "S 74%, Y 20%"}, {"frequency_cm-1": 286, "symmetry": "Ag", "relative_intensity": null, "raman_active": true, "kinetic_energy": "S 77%, Y 21%"}, {"frequency_cm-1": 296, "symmetry": "Bu (⊥ b)", "relative_intensity": 22, "raman_active": false, "kinetic_energy": "S 57%, Y 32%"}, {"frequency_cm-1": 354, "symmetry": "Bg", "relative_intensity": null, "raman_active": true, "kinetic_energy": "O 61%, N 28%", "motion": "stretches Y–O"}, {"frequency_cm-1": 378, "symmetry": "Bu (⊥ b)", "relative_intensity": 2, "raman_active": false, "kinetic_energy": "O 65%, N 24%", "motion": "stretches Y–O"}, {"frequency_cm-1": 383, "symmetry": "Au (∥ b)", "relative_intensity": 100, "raman_active": false, "kinetic_energy": "O 51%, N 38%", "motion": "stretches Y–O and Y–N"}, {"frequency_cm-1": 400, "symmetry": "Ag", "relative_intensity": null, "raman_active": true, "kinetic_energy": "O 86%", "motion": "stretches Y–O"}, {"frequency_cm-1": 436, "symmetry": "Ag", "relative_intensity": null, "raman_active": true, "kinetic_energy": "N 49%, O 43%"}, {"frequency_cm-1": 443, "symmetry": "Au (∥ b)", "relative_intensity": 3, "raman_active": false, "kinetic_energy": "N 56%, O 42%", "motion": "stretches Y–N and Y–O"}, {"frequency_cm-1": 445, "symmetry": "Bg", "relative_intensity": null, "raman_active": true, "kinetic_energy": "N 66%, O 31%", "motion": "stretches Y–N"}, {"frequency_cm-1": 452, "symmetry": "Bu (⊥ b)", "relative_intensity": 72, "raman_active": false, "kinetic_energy": "O 69%", "motion": "stretches Y–O"}, {"frequency_cm-1": 490, "symmetry": "Bu (⊥ b)", "relative_intensity": 51, "raman_active": false, "kinetic_energy": "N 62%, O 24%", "motion": "stretches Y–N"}, {"frequency_cm-1": 545, "symmetry": "Ag", "relative_intensity": null, "raman_active": true, "kinetic_energy": "O 55%, N 36%", "motion": "stretches Y–O"}, {"frequency_cm-1": 626, "symmetry": "Ag", "relative_intensity": null, "raman_active": true, "kinetic_energy": "N 91%", "motion": "stretches Y–N"}, {"frequency_cm-1": 627, "symmetry": "Bu (⊥ b)", "relative_intensity": 58, "raman_active": false, "kinetic_energy": "N 87%", "motion": "stretches Y–N"}]}, "structure": {"cell": {"a": 15.134, "b": 3.825, "c": 9.522, "beta": 99.54}, "sites": [["Y", "4i", 0.0524, 0, 0.2625], ["Y", "4i", 0.1967, 0, 0.672], ["Y", "4i", 0.3895, 0, 0.0555], ["O", "4i", 0.4599, 0, 0.8613], ["N", "4i", 0.0951, 0, 0.8055], ["S", "4i", 0.2152, 0, 0.1519], ["S", "4i", 0.3648, 0, 0.5302]], "relaxed_in": "r²SCAN", "starting_structure": "a calculated one, made by putting other elements into a structure from the Materials Project or the Crystallography Open Database and relaxing it with the learned potential PET-OMat"}, "ground_state": {"method": "r²SCAN", "program": "dft", "energy_above_hull_meV_per_atom": 7, "magnetic_order": "none"}, "notes_on_the_results": {"notes": ["The Born charges, as means over directions and each element's atoms, are 3.65 for Y, −2.76 for O, −3.41 for N and −2.39 for S. A line's dipole needn't follow from the mean Born charges, since their principal values run from 2.71 to 4.73 for Y, from −4.19 to −2.79 for N and from −2.85 to −1.71 for S."]}, "run_times": {"this_property": ["r²SCAN DFPT Γ-point phonons, permittivity and Born charges with their ground state (14 atoms, 60 k-points, further k-points of its own for the field's response): 60 s on 16 vCPUs (AMD EPYC)."]}}